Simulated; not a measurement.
{"material": "amorphous Si₆₄Al₃₆ oxynitride with 52% N", "nominal_atomic_percent": {"Al": 14.73, "N": 30.73, "O": 28.36, "Si": 26.18}, "how_its_cells_were_made": "The learned potential PET-MAD-S 1.6 cooled 6 melts of about 100 atoms (starting temperature 3700 to 4100 K) at 82 to 91 K/ps, with its pressure corrected to DFT's, to 45% of their starting temperature, and then to 300 K in a few ps. VASP, in r²SCAN+rVV10 without spin, then relaxed each glass's atoms and volume at 0 K. Springs kept the hot anions from pairing. So fast a quench leaves more disorder than a real glass has, and the composition may really crystallise or unmix.", "cell": "Number 3 of 6. One cell's values scatter about the glass's.", "atoms_in_the_cell": {"Al": 15, "N": 31, "O": 28, "Si": 26}, "structure": {"method": "A learned potential's quench, last relaxed in r²SCAN+rVV10 by our DFT code.", "cubic_cell_side_angstrom": 10.503, "positions_angstrom": {"Al": [[5.99, 4.62, 5.57], [7.83, 4.57, 1.55], [1.52, 5.3, 3.23], [3.24, 7.73, 9.81], [8.29, 3.81, 7.14], [7.17, 9.8, 2.95], [10.43, 9.02, 6.96], [4.7, 9.22, 4.84], [8.13, 7.53, 0.78], [0.91, 7.17, 0.82], [1.56, 2.6, 5.06], [1.7, 4.87, 0.16], [5.67, 7.62, 7.74], [6.31, 1.52, 7.38], [0.55, 3.05, 7.86]], "N": [[2.98, 3.72, 0.79], [7.5, 0.63, 8.56], [3.81, 3.25, 8.59], [9.51, 6.63, 10.39], [4.8, 5.2, 6.9], [0.78, 0.88, 4.67], [8.3, 4.52, 5.35], [7.09, 3.39, 2.7], [2.81, 9.49, 8.79], [1.76, 6.17, 7.02], [1.82, 6.58, 9.74], [7.25, 7.42, 6.83], [8.08, 8.54, 9.56], [10.11, 7.51, 8.05], [0.92, 5.58, 1.62], [0.5, 6.09, 4.54], [6.06, 0.79, 2.78], [10.46, 10.14, 8.6], [3.26, 6.91, 5.29], [6.53, 3.35, 7.4], [9.04, 10.06, 6.52], [4.33, 8.24, 3.27], [5.44, 4.47, 9.92], [0.5, 4.5, 9.12], [5.9, 6.29, 4.56], [4.58, 0.9, 7.62], [8.65, 5.23, 8.21], [3.48, 5.37, 3.11], [1.77, 9.61, 2.77], [6.67, 9.11, 4.71], [0.05, 8.82, 0.6]], "O": [[1.88, 3.47, 3.46], [3.98, 7.15, 8.18], [10.19, 0.67, 2.1], [4.01, 10.18, 1.34], [3.01, 2.43, 6.02], [5.57, 9.16, 8.82], [4.33, 2.64, 2.74], [8.6, 0.05, 3.96], [8.97, 5.01, 3.03], [6.48, 10.27, 0.46], [9.41, 2.25, 7.76], [7.83, 8.52, 2.09], [8.59, 7.21, 4.59], [4.76, 8.89, 6.62], [9.43, 2.52, 3.89], [8.75, 3.97, 0.24], [5.0, 1.88, 0.26], [6.98, 1.05, 5.83], [1.5, 0.52, 0.23], [6.57, 6.61, 9.0], [3.27, 10.23, 4.95], [0.61, 3.48, 6.22], [4.7, 7.12, 0.17], [1.09, 8.67, 5.57], [2.59, 8.08, 0.99], [1.79, 1.58, 8.25], [6.99, 6.07, 1.02], [5.73, 3.08, 4.8]], "Si": [[7.79, 10.26, 5.43], [1.78, 10.05, 4.42], [0.86, 6.19, 8.43], [3.3, 8.96, 2.15], [3.27, 3.8, 2.49], [4.32, 6.61, 3.9], [0.76, 10.14, 1.42], [5.25, 4.16, 8.18], [4.24, 3.24, 10.28], [9.33, 5.79, 4.49], [6.96, 9.85, 9.49], [5.83, 2.41, 3.34], [7.05, 7.43, 5.13], [5.8, 6.04, 10.35], [9.07, 0.59, 7.91], [8.16, 6.88, 8.18], [1.56, 6.97, 5.52], [1.57, 0.11, 9.15], [9.93, 1.02, 3.65], [5.32, 0.62, 1.24], [9.82, 8.43, 9.61], [3.34, 2.04, 7.51], [3.48, 6.24, 6.88], [8.29, 3.65, 3.85], [9.41, 5.02, 9.73], [4.25, 9.82, 7.92]]}}, "density": {"method": "The volume that VASP's r²SCAN+rVV10 gave after the learned potential's quench.", "known_error": "It was 4% from the measured density (root mean square) in 45 oxide glasses and dense films.", "g_per_cm3": 2.89}, "thermal_conductivity": {"method": "Calculated by the harmonic theory of Allen and Feldman, in r²SCAN+rVV10 without spin, by our plane-wave PAW DFT code. That relaxed the cell's atoms again at its volume, to 0.003 eV/Å, and found its force constants by perturbation theory, at 500 eV and Γ. They were interpolated to 4×4×4 wavevectors, with the long-ranged forces of the Born charges. A mode's diffusivity sums its couplings to the others by the heat flux, and we gave that sum's delta function a Gaussian's standard deviation of 1.7 meV, which is four spacings of the lower half of the modes. The modes have Bose–Einstein statistics, and the structure is frozen at every temperature. Anharmonicity, the long free paths of sound waves, any electrons' heat and a film's interfaces are left out.", "known_error": "It usually reads low, and it failed its check on films. For about 55 bulk oxide glasses at room temperature, it gave a median 0.8 of the measured value, and 0.65 to 1.1 for eight in ten. About a quarter of those were measured as diffusivities, which we multiplied by our own heat capacities. For 19 oxide and nitride films the median was 0.8 too, but that range was 0.5 to 1.6, and it predicted the changes between one laboratory's films no better than assuming none. In–Zn and In–Ga–Zn oxides read 0.45 to 0.75, and no oxide of Hf or Zr could be checked. Other temperatures are nearly unchecked, and the cold values can be much lower still, as Si₃N₄'s was at 100 K.", "at_300_k_w_per_m_k": 1.28, "along_x_y_and_z_at_300_k_w_per_m_k": [1.39, 1.22, 1.24], "by_temperature_w_per_m_k": {"100 K": 0.501, "150 K": 0.785, "200 K": 0.999, "250 K": 1.16, "300 K": 1.28, "400 K": 1.44, "500 K": 1.54, "600 K": 1.6}}, "dielectric_response": {"method": "Perturbation theory in r²SCAN+rVV10 by our DFT code, on a shifted 2×2×2 mesh, with the ions' part from the harmonic modes at Γ. One soft mode can dominate that part in a cell.", "known_error": "These weren't themselves checked against measurements. In 356 oxide cells both constants were a median 2% above those of a method in VASP, whose static constant erred by about 25% against measured oxides. That one was 1.6 to 1.8 times too high for five of nine films with much La or Zr, and only 0.4 to 0.6 of the four highest measured constants, those of Nb₂O₅, SrTa₂O₆, LaLuO₃ and a bismuth borate.", "electronic_dielectric_constant": 3.33, "static_dielectric_constant": 8.43, "mean_born_charges_e": {"Al": 2.75, "N": -2.28, "O": -1.94, "Si": 3.22}}, "run_times": ["r²SCAN+rVV10 relaxation, perturbation theory with a field and Allen–Feldman sums in our DFT code (100 atoms): 340 s on 16 vCPUs (AMD EPYC)."]}